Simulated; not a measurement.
{"formula": "Nd3OsO7", "space_group": "Cmcm", "property": "Bader charges", "method": {"name": "r²SCAN, with Bader's analysis of the density", "program": "our DFT code", "known_error": "In our tests on ten compounds of lanthanides with 4f in the core, our DFT code's charge on the lanthanide was 0.03 to 0.08 e higher than VASP's, and no other element's differed by more."}, "notes": ["Sites are numbered by element in the order of the structure's list, and are given only where an element's atoms differ by 0.05 e or more.", "A Bader charge is not an oxidation state: in a salt it's usually smaller, and in an alloy it also counts how the atoms share the space.", "Our own script averages the atoms' charges, and gives any maximum of the density on a bond between two like atoms of a non-metal or metalloid to those atoms.", "The values leave out spin–orbit coupling.", "The remaining notes are on the crystal's structure and ground state.", "Nd is calculated as trivalent, with its 4f electrons held in the core, so their moment and levels are left out. Its PAW file is pslibrary's, regenerated with an added f projector that was set by agreement with VASP.", "With spin–orbit coupling a gap in r²SCAN is usually too narrow, so it needn't be nearer the real one than the gap without.", "The ground state's values with spin–orbit coupling are our DFT code's without it, plus the changes that VASP finds in r²SCAN, since our DFT code can't add it with our PAW files that hold 4f electrons in the core.", "The magnetic orders were compared without spin–orbit coupling, which is strong on Os, and can change which is lowest.", "r²SCAN can choose the wrong magnetic order, or give one to a crystal that really has none."], "caution": "The crystal's structure or ground state is in some doubt; see the notes after the results.", "values": {"mean_charges_e": {"Nd": 2.22, "Os": 2.34, "O": -1.28}, "charges_of_unlike_sites_e": {"O1": -1.15, "O2": -1.42, "O3": -1.25}, "mean_basin_volumes_Å3": {"Nd": 16.3, "Os": 10.8, "O": 13.5}}, "structure": {"cell": {"a": 10.956, "b": 7.461, "c": 7.547}, "sites": [["Nd", "4a", 0, 0, 0], ["Nd", "8g", 0.2238, 0.3049, 0.25], ["Os", "4b", 0, 0.5, 0], ["O", "4c", 0, 0.426, 0.25], ["O", "8g", 0.1315, 0.0271, 0.25], ["O", "16h", 0.1248, 0.314, 0.5376]], "relaxed_in": "r²SCAN", "starting_structure": "a calculated one from the Materials Project"}, "ground_state": {"method": "r²SCAN", "program": "our DFT code", "energy_above_hull_meV_per_atom": 0, "magnetic_order_without_4f_moments": "antiferromagnetic"}, "notes_on_the_results": {"notes": ["The remaining notes are on the crystal's structure and ground state.", "The ground state's band edges weren't searched for again with spin–orbit coupling, so its gap with that may be too wide.", "Without a U, the gap in r²SCAN of a compound with moments on an open d shell can be several times too narrow."]}, "run_times": {"this_property": ["Our DFT code, r²SCAN single point with Bader charges (44 atoms, 75 k-points, spin-polarised): 60 s on 16 vCPUs (AMD EPYC)."]}}